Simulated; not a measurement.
{"formula": "Bi2InS4F", "space_group": "C2/m", "property": "spin–orbit splittings at the band edges", "method": {"name": "r²SCAN with spin–orbit coupling", "program": "dft", "known_error": "In our tests on 11 semiconductors with no atom heavier than tellurium, r²SCAN's split-off energies were typically 5% under the measured ones (in Carrier and Wei, arXiv:cond-mat/0403409), while its gaps are usually too narrow, and its spin splittings have had only one test against measurement (Sakano et al., arXiv:1205.3005)."}, "notes": ["The bands, and so the gap, were made self-consistent with spin–orbit coupling, with no atom moved.", "The crystal has an inversion, which with time reversal keeps every level twofold, so no band's spins are split.", "Coordinates of k are in the reciprocal axes of the conventional cell.", "The remaining notes are on the crystal's structure and ground state.", "Without spin–orbit coupling, the gap in r²SCAN of a compound of Pb, Bi or Po can be far wider than the real one, as it is in PbTe and Bi₂Te₃.", "With spin–orbit coupling a gap in r²SCAN is usually too narrow, so it needn't be nearer the real one than the gap without."], "caution": "The crystal's structure or ground state is in some doubt; see the notes after the results.", "values": {"r²SCAN_gap_without_the_coupling_eV": 2.01, "r²SCAN_gap_with_the_coupling_eV": 1.75, "valence_top_at": "zone-boundary point k = (0, 0, 0.5)", "conduction_bottom_at": "zone-boundary point k = (1, 0, 0)", "valence_spin_splitting_meV": 0, "valence_spin_splitting_coefficient_α_eV_Å": 0, "conduction_spin_splitting_meV": 0, "conduction_spin_splitting_coefficient_α_eV_Å": 0}, "structure": {"cell": {"a": 12.732, "b": 3.824, "c": 9.488, "beta": 125.86}, "sites": [["Bi", "4i", 0.1731, 0, 0.7301], ["In", "2a", 0, 0, 0], ["S", "4i", 0.2016, 0, 0.3123], ["S", "4i", 0.3849, 0, 0.0607], ["F", "2d", 0, 0.5, 0.5]], "relaxed_in": "r²SCAN", "starting_structure": "a calculated one from the Open Quantum Materials Database"}, "ground_state": {"method": "r²SCAN", "program": "dft", "energy_above_hull_meV_per_atom": 65, "magnetic_order": "none"}, "notes_on_the_results": {"notes": ["Without the coupling, neither edge is a threefold level that lies clear of the other bands, so no split-off energy is given.", "The remaining notes are on the crystal's structure and ground state.", "The crystal's relaxation moved far from the starting structure."]}, "run_times": {"this_property": ["r²SCAN+SOC single point with band energies (8 atoms, 48 k-points, with a search for the band edges over many further k-points): 9 s on 16 vCPUs (AMD EPYC)."]}}